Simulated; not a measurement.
{"formula": "Ag2Ga3Al3", "space_group": "C2/m", "property": "electric field gradients and quadrupole couplings", "method": {"name": "r²SCAN", "program": "dft", "known_error": "In our tests on 74 crystals, 83 quadrupole couplings of various elements lay typically 10% from the measured ones, and within 25% four times in five, though small ones can be far off."}, "notes": ["The gradients are for atoms at rest. Vzz is the tensor's principal value of largest size. A coupling is the size of eQVzz/h, for the isotope's tabulated quadrupole moment Q (Stone, IAEA, INDC(NDS)-0833, 2021). A site's number counts its element's sites in the structure's order."], "caution": "Some of these results are doubtful; see the notes after them.", "values": {"sites": {"Ag": {"Vzz_1e21_V_per_m2": -3.77, "asymmetry": 0.54}, "Ga1": {"Vzz_1e21_V_per_m2": 4.9, "asymmetry": 0.76, "isotope": "69Ga", "quadrupole_coupling_size_MHz": 20.2, "highest_NQR_line_MHz": 11.0}, "Ga2": {"Vzz_1e21_V_per_m2": 6.06, "asymmetry": 0.76, "isotope": "69Ga", "quadrupole_coupling_size_MHz": 25.1, "highest_NQR_line_MHz": 13.7}, "Al1": {"Vzz_1e21_V_per_m2": -2.33, "asymmetry": 0.03, "Vzz_axis": "towards a neighbouring Ag", "isotope": "27Al", "quadrupole_coupling_size_MHz": 8.27, "highest_NQR_line_MHz": 2.48}, "Al2": {"Vzz_1e21_V_per_m2": -1.7, "asymmetry": 0.2, "Vzz_axis": "along its bonds to Al and Ga", "isotope": "27Al", "quadrupole_coupling_size_MHz": 6.02, "highest_NQR_line_MHz": 1.79}}}, "structure": {"cell": {"a": 11.509, "b": 4.92, "c": 5.336, "beta": 113.1}, "sites": [["Ag", "4i", 0.2539, 0, 0.3146], ["Ga", "2a", 0, 0, 0], ["Ga", "4i", 0.1229, 0, 0.6748], ["Al", "2d", 0, 0.5, 0.5], ["Al", "4i", 0.3755, 0, 0.9039]], "relaxed_in": "r²SCAN", "starting_structure": "a calculated one from the Alexandria database"}, "ground_state": {"method": "r²SCAN", "program": "dft", "energy_above_hull_meV_per_atom": 145, "magnetic_order": "none"}, "notes_on_the_results": {"notes": ["By Löwdin's projections, Al1's p orbital along the axis of Vzz holds 0.84 electrons, and the two across it 0.61 each on average; Al2's p orbital along the axis of Vzz holds 0.75 electrons, and the two across it 0.68 each on average. These counts move charge from anions to cations, so they compare only between sites with like neighbours, and to about 0.03 electron. In our tests such counts followed large changes of a gradient, but not always those of about 10%.", "At Ag, Ga1 and Ga2, a coarser mesh of k-points may change the gradient by up to a quarter, or by 0.04 × 10²¹ V/m² where it is small."]}, "run_times": {"this_property": ["r²SCAN single point with electric field gradients, 2 runs (8 atoms): 38 s (1,620 k-points) and 67 s (2,880 k-points) on 16 vCPUs (Intel Xeon).", "r²SCAN single point (8 atoms, 640 k-points): 17 s on 16 vCPUs (Intel Xeon).", "Together these used 33 vCPU-minutes."]}}